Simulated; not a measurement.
{"formula": "ZrRh3Si2", "space_group": "C2/m", "property": "orbital make-up of the electronic states", "method": {"name": "r²SCAN, with Löwdin's projections of the states", "program": "our DFT code", "known_error": "In our tests on 61 crystals, our DFT code and VASP agreed within 0.05 eV on a centre and 1 point on a share nine times in ten, but another choice of orbitals often changes a share by 10 to 60% of itself, and typically moves a centre by 0.1 eV, or by 0.3 for an early metal's d and 0.7 for a metal's p."}, "notes": ["Our DFT code projects the states on free atoms' orbitals, made orthogonal by Löwdin's method, and our own script averages over energy, so counts and shares are approximate.", "A shell's centre is the mean energy of the middle 80% of its filled states, over all its element's atoms, and its marks are the means around their 10% and 90% points. Its count includes its share of the bonds, so a formally empty shell has one too.", "Energies are from the Fermi level, and states are counted down to −12 eV, or −17 for Zr 4d and Si 3p. A shell may have gaps between its marks, so its centre is a mean and needn't be a level. Weight in a distant band can pull a mark far out, and the centre too.", "Densities of states are of both spins, and are converged to about 5%, except beside narrow peaks and in dips. Those at the Fermi level are averaged over about 0.1 eV, so beside a steep edge they take in its tail.", "The rest of the states lies in shells that aren't named, such as most elements' outer s, or in no orbital, as between the atoms. Most metals' empty p shells aren't projected on, so their neighbours' counts and shares take in part of that weight."], "values": {"filled_shells": {"Zr 4d": {"electrons_per_atom": 2.9, "centre_eV": -2.5, "lower_mark_eV": -6.2, "upper_mark_eV": -0.4}, "Rh 4d": {"electrons_per_atom": 8.4, "centre_eV": -3.13, "lower_mark_eV": -5.6, "upper_mark_eV": -1.1}, "Si 3p": {"electrons_per_atom": 2.8, "centre_eV": -4.08, "lower_mark_eV": -6.2, "upper_mark_eV": -1.0}}, "states_at_the_fermi_level_per_eV_per_atom": 0.48, "mean_states_per_eV_per_atom_in_ranges_from_the_fermi_level": {"−1.5 to 0 eV": 0.71, "−0.3 to 0 eV": 0.48, "0 to 0.3 eV": 0.4, "0 to 1.5 eV": 0.47}, "shares_at_the_fermi_level_percent": {"Rh 4d": 46, "Zr 4d": 25, "Si 3p": 18, "the rest": 11}, "states_at_the_fermi_level_per_eV_per_atom_of_its_element": {"Zr 4d": 0.74, "Rh 4d": 0.44, "Si 3p": 0.26}}, "structure": {"cell": {"a": 15.642, "b": 3.843, "c": 9.537, "beta": 108.75}, "sites": [["Zr", "2a", 0, 0, 0], ["Zr", "4i", 0.1571, 0, 0.6867], ["Rh", "2d", 0, 0.5, 0.5], ["Rh", "4i", 0.0382, 0, 0.3249], ["Rh", "4i", 0.2192, 0, 0.3896], ["Rh", "4i", 0.3213, 0, 0.0413], ["Rh", "4i", 0.383, 0, 0.8064], ["Si", "4i", 0.1963, 0, 0.1292], ["Si", "4i", 0.363, 0, 0.5514], ["Si", "4i", 0.4588, 0, 0.2208]], "relaxed_in": "r²SCAN", "starting_structure": "a calculated one from the Alexandria database"}, "ground_state": {"method": "r²SCAN", "program": "our DFT code", "energy_above_hull_meV_per_atom": 54, "magnetic_order": "none"}, "notes_on_the_results": {"notes": ["Within 1.5 eV of the Fermi level the density of states, per eV and atom and averaged over about 0.1 eV, is highest (1.30) at the lower end of that range. Within 1.5 eV of the Fermi level it is lowest (0.31) at +0.40 eV."]}, "run_times": {"this_property": ["Our DFT code, r²SCAN single point with density of states (18 atoms, 400 k-points, 2,592-point k-mesh for the density of states): 4.0 min on 16 vCPUs (Intel Xeon)."]}}